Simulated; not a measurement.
{"formula": "C12H8F3N3O", "space_group": "P-1", "property": "electric field gradients and quadrupole couplings", "method": {"name": "r²SCAN+rVV10", "program": "dft", "known_error": "In our tests on 74 crystals, 83 quadrupole couplings of various elements lay typically 10% from the measured ones, and within 25% four times in five, though small ones can be far off."}, "notes": ["The gradients are for atoms at rest. Vzz is the tensor's principal value of largest size. A coupling is the size of eQVzz/h, for the isotope's tabulated quadrupole moment Q (Stone, IAEA, INDC(NDS)-0833, 2021). A site's number counts its element's sites in the structure's order.", "Our tests had no ²H, and no ¹⁴N in a molecule. Where water or a CH₃, NH₃ or NH₄ group turns, a measured coupling is an average, and can be far smaller.", "The remaining notes are on the crystal's structure and ground state.", "In a crystal of molecules, the gap in r²SCAN+rVV10 was typically 35 to 45% narrower than by G₀W₀ in our tests."], "values": {"sites": {"C1": {"Vzz_1e21_V_per_m2": 3.13, "asymmetry": 0.61}, "C2": {"Vzz_1e21_V_per_m2": 3.35, "asymmetry": 0.48}, "C3": {"Vzz_1e21_V_per_m2": -4.16, "asymmetry": 0.07}, "C4": {"Vzz_1e21_V_per_m2": 2.3, "asymmetry": 0.63}, "C5": {"Vzz_1e21_V_per_m2": 3.36, "asymmetry": 0.56}, "C6": {"Vzz_1e21_V_per_m2": -1.42, "asymmetry": 0.19}, "C7": {"Vzz_1e21_V_per_m2": -2.81, "asymmetry": 0.14}, "C8": {"Vzz_1e21_V_per_m2": 3.28, "asymmetry": 0.26}, "C9": {"Vzz_1e21_V_per_m2": 3.02, "asymmetry": 0.68}, "C10": {"Vzz_1e21_V_per_m2": 2.96, "asymmetry": 0.08}, "C11": {"Vzz_1e21_V_per_m2": 2.57, "asymmetry": 0.49}, "C12": {"Vzz_1e21_V_per_m2": 3.63, "asymmetry": 0.09}, "H1": {"Vzz_1e21_V_per_m2": 2.78, "asymmetry": 0.07, "isotope": "2H", "quadrupole_coupling_size_MHz": 0.192, "highest_NQR_line_MHz": 0.147}, "H2": {"Vzz_1e21_V_per_m2": 2.8, "asymmetry": 0.07, "isotope": "2H", "quadrupole_coupling_size_MHz": 0.193, "highest_NQR_line_MHz": 0.149}, "H3": {"Vzz_1e21_V_per_m2": 3.29, "asymmetry": 0.2, "isotope": "2H", "quadrupole_coupling_size_MHz": 0.227, "highest_NQR_line_MHz": 0.182}, "H4": {"Vzz_1e21_V_per_m2": 2.9, "asymmetry": 0.05, "isotope": "2H", "quadrupole_coupling_size_MHz": 0.2, "highest_NQR_line_MHz": 0.153}, "H5": {"Vzz_1e21_V_per_m2": 2.8, "asymmetry": 0.05, "isotope": "2H", "quadrupole_coupling_size_MHz": 0.193, "highest_NQR_line_MHz": 0.147}, "H6": {"Vzz_1e21_V_per_m2": 2.91, "asymmetry": 0.04, "isotope": "2H", "quadrupole_coupling_size_MHz": 0.201, "highest_NQR_line_MHz": 0.153}, "H7": {"Vzz_1e21_V_per_m2": 2.86, "asymmetry": 0.05, "isotope": "2H", "quadrupole_coupling_size_MHz": 0.198, "highest_NQR_line_MHz": 0.151}, "H8": {"Vzz_1e21_V_per_m2": 2.77, "asymmetry": 0.06, "isotope": "2H", "quadrupole_coupling_size_MHz": 0.192, "highest_NQR_line_MHz": 0.147}, "O": {"Vzz_1e21_V_per_m2": -15.7, "asymmetry": 0.12, "isotope": "17O", "quadrupole_coupling_size_MHz": 9.72, "highest_NQR_line_MHz": 2.91}, "N1": {"Vzz_1e21_V_per_m2": -9.97, "asymmetry": 0.44, "Vzz_axis": "at 57° to its shortest bond (to C)", "isotope": "14N", "quadrupole_coupling_size_MHz": 4.93, "highest_NQR_line_MHz": 4.24}, "N2": {"Vzz_1e21_V_per_m2": -10.7, "asymmetry": 0.48, "Vzz_axis": "at 58° to its shortest bond (to C)", "isotope": "14N", "quadrupole_coupling_size_MHz": 5.29, "highest_NQR_line_MHz": 4.6}, "N3": {"Vzz_1e21_V_per_m2": -6.57, "asymmetry": 0.49, "Vzz_axis": "at 89° to the line to its nearest atom, an H", "isotope": "14N", "quadrupole_coupling_size_MHz": 3.25, "highest_NQR_line_MHz": 2.83}, "F1": {"Vzz_1e21_V_per_m2": 26.7, "asymmetry": 0.05}, "F2": {"Vzz_1e21_V_per_m2": 27.3, "asymmetry": 0.04}, "F3": {"Vzz_1e21_V_per_m2": 27.2, "asymmetry": 0.06}}}, "structure": {"cell": {"a": 7.358, "b": 7.719, "c": 9.775, "alpha": 96.46, "beta": 104.41, "gamma": 99.06}, "sites": [["C", "2i", 0.1066, 0.033, 0.3366], ["C", "2i", 0.1268, 0.9873, 0.1997], ["C", "2i", 0.2181, 0.5061, 0.8215], ["C", "2i", 0.2282, 0.3207, 0.3333], ["C", "2i", 0.247, 0.2749, 0.1963], ["C", "2i", 0.2643, 0.6797, 0.7719], ["C", "2i", 0.294, 0.6882, 0.6353], ["C", "2i", 0.2883, 0.8349, 0.8668], ["C", "2i", 0.2873, 0.5106, 0.4047], ["C", "2i", 0.343, -0.0005, 0.83], ["C", "2i", 0.3528, 0.8551, 0.6006], ["C", "2i", 0.3769, 0.0086, 0.6973], ["H", "2i", 0.0476, 0.9333, 0.3918], ["H", "2i", 0.0844, 0.8502, 0.1467], ["H", "2i", 0.212, 0.4151, 0.5668], ["H", "2i", 0.2643, 0.8275, 0.9709], ["H", "2i", 0.3044, 0.3762, 0.1419], ["H", "2i", 0.3581, 0.1179, 0.9055], ["H", "2i", 0.3784, 0.8616, 0.4972], ["H", "2i", 0.4229, 0.1364, 0.6681], ["O", "2i", 0.3483, 0.6279, 0.344], ["N", "2i", 0.1578, 0.1997, 0.4039], ["N", "2i", 0.1964, 0.1075, 0.1291], ["N", "2i", 0.2638, 0.532, 0.5392], ["F", "2i", 0.0741, 0.3882, 0.7238], ["F", "2i", 0.1636, 0.5228, 0.9425], ["F", "2i", 0.3694, 0.4229, 0.8463]], "relaxed_in": "r²SCAN+rVV10", "starting_structure": "a measured one from the Crystallography Open Database"}, "ground_state": {"method": "r²SCAN+rVV10", "program": "dft", "energy_above_hull_meV_per_atom": 296, "magnetic_order": "none"}, "notes_on_the_results": {"notes": ["By Löwdin's projections, N1's p orbital along the axis of Vzz holds 1.61 electrons, and the two across it 1.13 each on average; N2's p orbital along the axis of Vzz holds 1.63 electrons, and the two across it 1.11 each on average; N3's p orbital along the axis of Vzz holds 1.57 electrons, and the two across it 1.25 each on average. These counts move charge from anions to cations, so they compare only between sites with like neighbours, and to about 0.03 electron. In our tests such counts followed large changes of a gradient, but not always those of about 10%.", "The remaining notes are on the crystal's structure and ground state.", "Its volume ends 6% smaller than in the measured structure from which it began. The calculation leaves out thermal and zero-point expansion."]}, "run_times": {"this_property": ["r²SCAN+rVV10 single point with electric field gradients (54 atoms, 80 k-points): 37 s on 16 vCPUs (AMD EPYC).", "r²SCAN+rVV10 single point (54 atoms, 80 k-points): 37 s on 16 vCPUs (AMD EPYC).", "Together these used 20 vCPU-minutes."]}}